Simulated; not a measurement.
{"material": "amorphous SiO₂/largely crystalline HfO₂ with an oxide layer of 75% Al and 25% Sc", "family": "dipole layers between amorphous silica and largely crystalline hafnia", "design": {"dopant": "Sc", "codopant": "Al", "share": 75}, "added_cations_1e14_per_cm2": {"Al": 5.44, "Sc": 1.81}, "method": "Learned potentials made this structure. NEP89 quenched the two films, and PET-MAD relaxed them, and then, with every mass set to 25 u, melted the middle of the stack at 5000 K, held it at 3200 K for 4.5 ps, cooled it to 1400 K in 9 ps and then to 100 K, and relaxed it. r²SCAN at 500 eV (PAW, Γ point, dipole correction) then relaxed it for up to 12 steps, towards 0.12 eV/Å. Atoms tagged 0 stayed where the potentials put them, and those tagged 2 moved as one body. The undoped stacks' and crystalline oxides' values were calculated beforehand in the DFT code, with the same PAW files. A threshold shift is the vacuum step of a blank, which is the same stack with a layer of HfO₂, less this stack's.", "check_against_measurements": "This method missed its check: for six elements, differences between mean shifts were 0.32 V off, where 0.25 was allowed and predicting no change gives 0.44. That supports a large change's direction, and not its size. The other quantities are unchecked. Measured with Al alone, in other stacks: +40 mV for each 10¹⁴/cm² (Suarez-Segovia et al., IEEE Electron Device Letters), and +0.12 V for 0.56 nm of its oxide (Zheng et al., IEEE Transactions on Electron Devices, 2022). Measured with Sc alone, in other stacks: −0.05 V for a whole film of its oxide, with fixed charge taken out (Adachi et al., ECS Transactions 11(4), 157, 2007).", "limits": "There is no silicon channel, gate metal or fixed charge, and the layer was put at the interface by hand. The potentials have no explicit long-range electrostatics. PET-MAD's energies favour large dipoles more than r²SCAN's do, so it probably exaggerates differences between layers. The slab's free faces can set its gap. The melt's height is fixed by an assumed volume for each oxide, which the added thickness mostly repeats.", "note": "This is one small glass. Its step scatters from glass to glass by 0.6 to 1.2 V, depending on the layer, so only the mean of many is a prediction. A state's shares are as the DFT code divides it among the atoms, and another division would give other shares.", "zero_of_the_shifts": "The blank only adds HfO₂ to HfO₂, which should shift nothing, yet its vacuum step lies 0.26 ± 0.05 V from that of the stack with no layer, for an unknown cause. So the zero of these shifts is unsure by about that much, and those from the blank were mostly more negative than the measured ones.", "threshold_shift_of_all_cells_V": {"mean": 0.098, "standard_error": 0.076, "cells": 128, "mean_from_the_stack_with_no_layer": 0.363}, "r2SCAN": {"vacuum_step_hafnia_less_silica_eV": -0.632, "slab_gap_eV": 4.14, "highest_filled_state_shares": {"O": 0.96, "Si": 0.0, "Hf": 0.04, "Sc": 0.0, "Al": 0.0}, "lowest_empty_state_shares": {"O": 0.5, "Si": 0.03, "Hf": 0.34, "Sc": 0.1, "Al": 0.03}, "threshold_shift_V": -0.985, "largest_force_left_eV_per_angstrom": 0.095, "dopants": {"Al": {"effective_coordination_number": 3.84, "oxygen_bond_angstrom": 1.766, "share_of_its_oxygens_on_Si": 0.62, "share_of_its_oxygens_on_Hf": 0.43}, "Sc": {"effective_coordination_number": 4.9, "oxygen_bond_angstrom": 2.092, "share_of_its_oxygens_on_Si": 0.1, "share_of_its_oxygens_on_Hf": 0.9}}, "Si_O_Si_bridges": 40, "oxygens_on_one_Si": 16, "O_O_bonds": 0}, "structure_from_the_learned_potentials": {"cell_angstrom": [10.5, 10.5, 28.0], "elements": "O O O O Si O Si O O O O O Si O O Si Si Si O Si Si O O O Si O Si O O Si O O O Si O O O O O Si Si O O Si O O O O O Si Si O O O O O O Si Si O Si O O O Si Si O O Si O O Si O O Hf Hf O O O O O O O O O Hf Hf O Hf O Hf Hf Hf Hf O O Hf O Hf O O O O O O O O Hf Hf O Hf Hf Hf O O O Hf O O O O O O Hf O Hf O O O O O O Hf Hf O O O Hf O O O O Hf Hf O Sc Al Al O O O Al O Al O Al O Sc O O O O O Al", "tags": "10110000110111101011100100001110110111110001000101110100000011100101001011211212112221121211122221221211121222221122222121121111121221211112221211111111111111111111", "positions_angstrom": [[2.084, 6.836, 9.926], [8.443, 6.073, 7.58], [8.251, 1.733, 15.589], [2.742, 8.821, 11.599], [9.724, 2.888, 8.061], [2.887, 0.908, 7.766], [4.263, 3.494, 6.734], [10.034, 6.24, 5.57], [0.787, 9.089, 9.904], [8.372, 3.302, 12.071], [4.219, 4.968, 6.067], [3.593, 4.757, 10.25], [3.513, 1.799, 8.964], [4.615, 7.014, 10.504], [2.41, 3.881, 12.459], [7.697, 0.242, 5.591], [3.333, 3.44, 11.19], [8.454, 5.959, 5.947], [9.104, 0.878, 11.948], [4.903, 6.605, 12.059], [5.534, 4.23, 15.42], [3.634, 6.554, 7.928], [2.22, 6.694, 5.764], [9.276, 2.114, 9.493], [1.938, 1.7, 6.679], [7.77, 4.581, 5.357], [6.352, 8.117, 5.851], [4.83, 7.526, 5.706], [7.683, 4.864, 9.871], [5.966, 0.51, 10.342], [8.794, 5.956, 12.475], [3.028, 2.708, 5.978], [8.916, 8.854, 8.727], [8.9, 5.497, 9.025], [8.655, 2.882, 6.874], [6.974, 1.724, 10.589], [5.272, 0.151, 11.801], [5.219, 8.167, 12.76], [2.652, 2.256, 10.27], [8.528, 1.984, 10.952], [7.491, 9.409, 8.234], [9.236, 10.458, 5.148], [0.541, 7.594, 7.665], [1.583, 8.034, 10.867], [6.641, 9.567, 5.119], [3.904, 3.24, 8.326], [10.012, 4.357, 8.696], [6.71, 9.782, 9.616], [6.643, 8.289, 7.434], [3.518, 6.234, 9.549], [9.528, 7.181, 11.565], [7.335, 9.748, 13.708], [7.672, 0.173, 7.225], [3.672, 6.098, 13.003], [0.144, 10.117, 7.432], [0.609, 8.67, 5.264], [5.844, 3.1, 6.563], [0.024, 8.908, 8.513], [0.727, 7.261, 6.064], [7.322, 1.73, 5.039], [3.042, 4.74, 13.707], [4.636, 2.786, 11.888], [6.139, 5.627, 12.166], [1.306, 0.767, 5.507], [0.179, 10.134, 5.802], [6.343, 8.532, 13.974], [0.671, 2.4, 7.48], [0.586, 7.367, 11.957], [3.73, 6.478, 6.331], [7.495, 7.1, 5.305], [4.784, 0.935, 9.37], [7.357, 3.101, 5.945], [8.145, 3.769, 18.058], [2.905, 4.007, 17.423], [7.433, 7.176, 22.533], [1.372, 3.847, 18.885], [1.622, 9.546, 15.798], [8.58, 1.927, 22.961], [4.571, 0.296, 16.898], [8.907, 3.678, 21.148], [10.134, 10.215, 14.216], [10.354, 8.929, 19.365], [3.33, 5.423, 22.958], [0.933, 3.674, 20.955], [0.894, 8.926, 22.914], [0.853, 0.171, 18.89], [8.923, 1.902, 17.589], [8.582, 8.925, 22.961], [6.235, 3.532, 18.808], [6.181, 3.679, 20.948], [6.473, 7.549, 16.629], [8.727, 3.116, 14.282], [1.133, 7.372, 18.782], [7.433, 3.677, 22.534], [3.336, 8.93, 22.957], [6.14, 8.928, 22.902], [4.772, 8.929, 21.428], [2.295, 9.255, 18.608], [10.024, 8.927, 21.439], [3.335, 1.927, 22.957], [10.12, 1.936, 19.299], [3.652, 3.677, 21.14], [2.456, 7.163, 17.15], [4.288, 3.911, 14.406], [5.425, 3.267, 16.793], [3.656, 7.177, 21.148], [5.225, 5.718, 16.098], [4.772, 1.929, 21.427], [7.436, 0.175, 22.534], [0.891, 1.928, 22.916], [10.024, 1.928, 21.44], [2.186, 3.675, 22.538], [6.49, 0.394, 16.008], [10.303, 7.262, 17.22], [8.905, 7.18, 21.143], [6.136, 5.428, 22.905], [2.186, 7.177, 22.538], [6.182, 7.175, 20.946], [0.935, 7.18, 20.954], [5.148, 5.166, 19.138], [3.656, 0.18, 21.141], [10.32, 5.392, 19.162], [0.24, 3.689, 17.116], [2.19, 0.176, 22.539], [10.142, 0.265, 17.244], [3.825, 5.847, 17.742], [3.318, 0.405, 13.413], [2.148, 1.837, 18.694], [4.833, 2.189, 19.193], [0.888, 5.431, 22.906], [7.009, 7.126, 14.493], [8.578, 5.43, 22.957], [4.769, 5.426, 21.43], [3.714, 2.043, 17.424], [6.14, 1.93, 22.901], [4.887, 7.788, 17.757], [7.654, 6.33, 17.514], [9.342, 5.403, 17.347], [7.131, 1.242, 17.843], [8.908, 0.177, 21.148], [0.934, 0.176, 20.958], [6.183, 0.176, 20.948], [10.023, 9.003, 15.939], [10.02, 5.43, 21.433], [9.51, 6.623, 10.037], [1.49, 0.622, 14.564], [1.277, 3.436, 15.634], [8.941, 9.926, 12.922], [9.628, 7.666, 14.608], [6.908, 4.077, 14.614], [7.764, 9.188, 16.445], [4.753, 1.525, 13.096], [1.924, 4.864, 14.836], [3.977, 9.594, 12.411], [8.774, 8.539, 11.861], [7.571, 4.863, 11.588], [5.406, 8.968, 15.241], [3.336, 9.002, 16.909], [2.333, 1.983, 15.819], [2.339, 5.646, 19.211], [0.157, 2.607, 14.502], [9.191, 4.954, 15.207], [5.764, 1.408, 14.474], [8.627, 6.351, 14.248]]}, "structure_after_r2SCAN": {"cell_angstrom": [10.5, 10.5, 28.0], "elements": "O O O O Si O Si O O O O O Si O O Si Si Si O Si Si O O O Si O Si O O Si O O O Si O O O O O Si Si O O Si O O O O O Si Si O O O O O O Si Si O Si O O O Si Si O O Si O O Si O O Hf Hf O O O O O O O O O Hf Hf O Hf O Hf Hf Hf Hf O O Hf O Hf O O O O O O O O Hf Hf O Hf Hf Hf O O O Hf O O O O O O Hf O Hf O O O O O O Hf Hf O O O Hf O O O O Hf Hf O Sc Al Al O O O Al O Al O Al O Sc O O O O O Al", "tags": "10110000110111101011100100001110110111110001000101110100000011100101001011211212112221121211122221221211121222221122222121121111121221211112221211111111111111111111", "positions_angstrom": [[2.136, 6.896, 9.931], [8.443, 6.073, 7.58], [8.446, 1.877, 15.33], [2.774, 8.908, 11.576], [9.724, 2.888, 8.061], [2.887, 0.908, 7.766], [4.263, 3.494, 6.734], [10.034, 6.24, 5.57], [0.809, 9.127, 9.885], [8.446, 3.36, 11.92], [4.219, 4.968, 6.067], [3.655, 4.81, 10.183], [3.532, 1.796, 8.95], [4.676, 7.114, 10.388], [2.514, 3.961, 12.376], [7.697, 0.242, 5.591], [3.412, 3.495, 11.111], [8.454, 5.959, 5.947], [9.163, 0.943, 11.866], [4.966, 6.739, 11.942], [5.756, 4.42, 15.15], [3.634, 6.554, 7.928], [2.22, 6.694, 5.764], [9.322, 2.076, 9.435], [1.938, 1.7, 6.679], [7.77, 4.581, 5.357], [6.352, 8.117, 5.851], [4.83, 7.526, 5.706], [7.676, 4.918, 9.834], [6.012, 0.56, 10.269], [8.836, 5.996, 12.367], [3.028, 2.708, 5.978], [8.916, 8.846, 8.712], [8.916, 5.51, 9.009], [8.655, 2.882, 6.874], [7.017, 1.777, 10.481], [5.333, 0.232, 11.72], [5.306, 8.286, 12.622], [2.7, 2.267, 10.266], [8.563, 2.022, 10.873], [7.491, 9.409, 8.234], [9.236, 10.458, 5.148], [0.541, 7.594, 7.665], [1.626, 8.092, 10.858], [6.641, 9.567, 5.119], [3.904, 3.24, 8.326], [10.012, 4.357, 8.696], [6.731, 9.787, 9.612], [6.643, 8.289, 7.434], [3.553, 6.288, 9.527], [9.581, 7.214, 11.482], [7.44, 9.871, 13.556], [7.672, 0.173, 7.225], [3.699, 6.272, 12.844], [0.144, 10.117, 7.432], [0.609, 8.67, 5.264], [5.844, 3.1, 6.563], [0.024, 8.908, 8.513], [0.727, 7.261, 6.064], [7.322, 1.73, 5.039], [3.167, 4.891, 13.559], [4.751, 2.869, 11.746], [6.168, 5.739, 12.078], [1.306, 0.767, 5.507], [0.179, 10.134, 5.802], [6.457, 8.643, 13.808], [0.671, 2.4, 7.48], [0.627, 7.395, 11.919], [3.73, 6.478, 6.331], [7.495, 7.1, 5.305], [4.831, 0.944, 9.281], [7.357, 3.101, 5.945], [8.423, 3.919, 17.786], [3.171, 4.165, 17.139], [7.731, 7.355, 22.202], [1.659, 3.998, 18.593], [1.822, 9.643, 15.554], [8.879, 2.105, 22.63], [4.816, 0.456, 16.66], [9.205, 3.856, 20.817], [10.29, 10.287, 14.012], [10.626, 9.108, 19.017], [3.629, 5.601, 22.628], [1.231, 3.852, 20.624], [1.192, 9.104, 22.583], [1.14, 0.336, 18.567], [9.19, 2.058, 17.317], [8.88, 9.103, 22.63], [6.514, 3.708, 18.513], [6.48, 3.857, 20.617], [6.698, 7.7, 16.462], [8.936, 3.237, 14.041], [1.414, 7.546, 18.473], [7.732, 3.855, 22.204], [3.635, 9.108, 22.626], [6.439, 9.106, 22.571], [5.071, 9.107, 21.097], [2.568, 9.416, 18.305], [10.323, 9.106, 21.108], [3.634, 2.106, 22.626], [10.4, 2.086, 18.985], [3.95, 3.855, 20.809], [2.715, 7.323, 16.843], [4.467, 4.104, 14.193], [5.705, 3.43, 16.493], [3.955, 7.356, 20.817], [5.458, 5.892, 15.844], [5.07, 2.107, 21.096], [7.734, 0.354, 22.203], [1.19, 2.107, 22.585], [10.322, 2.106, 21.109], [2.484, 3.854, 22.207], [6.722, 0.557, 15.799], [10.565, 7.383, 16.941], [9.204, 7.358, 20.812], [6.434, 5.606, 22.574], [2.484, 7.355, 22.208], [6.481, 7.354, 20.615], [1.233, 7.358, 20.623], [5.432, 5.336, 18.831], [3.954, 0.358, 20.81], [10.61, 5.542, 18.869], [0.472, 3.79, 16.865], [2.489, 0.355, 22.208], [10.412, 0.445, 16.908], [4.065, 6.013, 17.484], [3.431, 0.53, 13.299], [2.431, 2.001, 18.412], [5.108, 2.37, 18.881], [1.187, 5.61, 22.575], [7.139, 7.257, 14.315], [8.877, 5.608, 22.626], [5.068, 5.605, 21.099], [3.986, 2.219, 17.142], [6.438, 2.108, 22.57], [5.109, 7.941, 17.563], [7.918, 6.46, 17.237], [9.61, 5.53, 17.093], [7.397, 1.408, 17.598], [9.207, 0.355, 20.817], [1.233, 0.354, 20.628], [6.482, 0.354, 20.617], [10.214, 9.098, 15.728], [10.318, 5.608, 21.102], [9.585, 6.643, 9.966], [1.612, 0.746, 14.385], [1.476, 3.539, 15.394], [9.052, 9.967, 12.791], [9.706, 7.77, 14.409], [7.122, 4.293, 14.304], [7.971, 9.335, 16.238], [4.858, 1.632, 12.971], [2.068, 5.027, 14.692], [4.039, 9.692, 12.328], [8.84, 8.588, 11.726], [7.57, 4.913, 11.545], [5.533, 9.081, 15.073], [3.601, 9.15, 16.603], [2.543, 2.114, 15.576], [2.614, 5.814, 18.928], [0.352, 2.716, 14.265], [9.408, 5.042, 15.011], [5.931, 1.571, 14.288], [8.722, 6.424, 14.118]]}, "run_times": ["melt and quench of 2 cells with the learned potential PET-MAD, 64 runs (164 atoms): 2,439 to 7,395 s each on 4 vCPUs (AMD EPYC, Intel Xeon).", "r²SCAN relaxation, 128 runs (164 atoms): 96 to 941 s each on 16 vCPUs (AMD EPYC, Intel Xeon).", "HSE06 single point, 4 runs (164 atoms): 360 to 808 s each on 16 vCPUs (AMD EPYC, Intel Xeon)."]}